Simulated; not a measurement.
{"formula": "Mg2In2Sn3", "space_group": "Cmmm", "property": "Bader charges", "method": {"name": "r²SCAN, with Bader's analysis of the density", "program": "our DFT code", "known_error": "In our tests on over 100 crystals, our DFT code's and VASP's mean charges of an element differed by 0.01 e in the median, and by about 0.3 e at most, in perchlorates, where our DFT code's match a calculation with all the electrons."}, "notes": ["Sites are numbered by element in the order of the structure's list, and are given only where an element's atoms differ by 0.05 e or more.", "A Bader charge is not an oxidation state: in a salt it's usually smaller, and in an alloy it also counts how the atoms share the space.", "Our own script averages the atoms' charges, and gives any maximum of the density on a bond between two like atoms of a non-metal or metalloid to those atoms.", "Electrons between the atoms, as in an electride, count as an atom's unless the density has a maximum there.", "The values leave out spin–orbit coupling.", "The remaining notes are on the crystal's structure and ground state.", "r²SCAN puts grey tin, the reference for Sn, about 0.1 eV per atom too far below white tin, the metal (against the real difference in Mehl et al., arXiv:2010.07168). So a metal's formation energy can be about 0.1 eV too high for each Sn atom, as our fit to measured intermetallics also finds, with a wide scatter. That changes its energy above the hull only where elemental Sn is a competing phase."], "structure": {"cell": {"a": 4.446, "b": 24.134, "c": 3.271}, "sites": [["Mg", "4i", 0, 0.1446, 0], ["In", "4j", 0, 0.2916, 0.5], ["Sn", "2a", 0, 0, 0], ["Sn", "4j", 0, 0.4236, 0.5]], "relaxed_in": "r²SCAN", "starting_structure": "a calculated one from the Alexandria database"}, "values": {"mean_charges_e": {"Mg": 1.42, "In": -0.7, "Sn": -0.48}, "charges_of_unlike_sites_e": {"Sn1": -0.01, "Sn2": -0.71}, "mean_basin_volumes_Å3": {"Mg": 8.7, "In": 32.7, "Sn": 30.9}}, "ground_state": {"method": "r²SCAN", "program": "our DFT code", "energy_above_hull_meV_per_atom": 144, "magnetic_order": "none"}, "run_times": {"this_property": ["Our DFT code, r²SCAN single point with Bader charges (7 atoms, 480 k-points): 30 s on 4 vCPUs (AMD EPYC)."]}}